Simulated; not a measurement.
{"formula": "YPuBr6", "space_group": "C2", "property": "refractive index and optical absorption", "method": {"name": "r²SCAN+rVV10 by independent particles, moved to HSE06's gap, without excitons, local fields, phonons or spin–orbit coupling", "program": "dft", "known_error": "We have no test on magnets, and in our tests on 54 other crystals with direct gaps over 1.2 eV, it missed the refractive index measured below the gap by 3% on average."}, "notes": ["Spin–orbit coupling, which is left out, splits a partly filled f shell, and may change the gap and this spectrum markedly.", "The onsets share the error of HSE06's gap. We have no test on such magnets, and in our tests on four magnetic dioxides of actinides HSE06 missed the measured gap by 0.3 eV on average.", "The remaining notes are on the crystal's structure and ground state.", "A partly filled 5f shell has several states in r²SCAN, and a calculation can end in one that is up to 0.1 eV per atom above the lowest, with another gap and another ranking of the magnetic orders.", "r²SCAN puts the filled 5f levels of plutonium too high and the empty ones too low, so the real gap may be much wider than r²SCAN's, as it was by 1.5 to 2 eV in our tests of three dioxides.", "With spin–orbit coupling a gap in r²SCAN+rVV10 is usually too narrow, so it needn't be nearer the real one than the gap without.", "r²SCAN+rVV10 can choose the wrong magnetic order, or give one to a crystal that really has none."], "caution": "Some of these results are doubtful; see the notes after them.", "values": {"refractive_index_at_long_wavelengths": 1.78, "electronic_permittivity": 3.16, "refractive_index_at_589_nm": 1.81, "refractive_index_at_589_nm_by_polarisation": {"nearly perpendicular to the ab plane": 1.78, "at 6° from a": 1.82, "at 5° from b": 1.83}, "birefringence_at_long_wavelengths": 0.044, "birefringence_at_589_nm": 0.05, "abbe_number": 39, "onset_of_direct_absorption_at_1_per_μm_eV": 5.22, "onset_above_band_gap_eV": 1.76, "onset_of_direct_absorption_at_10_per_μm_eV": 5.55, "direct_absorption_at_589_nm_per_μm": 0, "efficiency_of_an_ideal_solar_cell_0.5_μm_thick_by_direct_absorption_percent": 0.2}, "structure": {"cell": {"a": 7.199, "b": 12.517, "c": 6.746, "beta": 110.86}, "sites": [["Y", "2a", 0, 0, 0], ["Pu", "2a", 0, 0.3324, 0], ["Br", "4c", 0.2316, 0.1614, 0.2564], ["Br", "4c", 0.2396, 0.996, 0.753], ["Br", "4c", 0.2504, 0.3413, 0.7509]], "relaxed_in": "r²SCAN+rVV10", "starting_structure": "a calculated one from the Open Quantum Materials Database"}, "ground_state": {"method": "r²SCAN+rVV10", "program": "dft", "energy_above_hull_meV_per_atom": 25, "magnetic_order": "antiferromagnetic", "kind_of_order_is_decided_in_this_method": false}, "notes_on_the_results": {"notes": ["Every transition is moved up by 2.45 eV, which makes the least direct gap 3.52 eV, as in HSE06. The band gap in HSE06 is 3.46 eV, and without phonons nothing is absorbed between the two.", "The transition across r²SCAN+rVV10's least direct gap is forbidden or nearly so: its Kane energy 2|p|²/m is under 0.01 eV. No transition at that point up to 3.0 eV higher has a mean Kane energy of 1 eV.", "Direct absorption that is under 1 per μm, but can still matter in a thick piece, begins at the least direct gap of 3.52 eV.", "Some polarisation reaches 1 per μm at 3.71 eV, but from 3.87 to 5.20 eV none does, and only at 5.28 eV do they all. The first polarisation lies at 20° from b and the last at 20° from a, 62° apart. In between, the strongest absorption falls back to 0.00 per μm, at 4.66 eV.", "Up to 11 eV, the mean ε₂, smoothed by 0.1 eV, has peaks of 1.1 at 6.3 eV and 4.5 at 7.8 eV.", "The shift exceeds the gap that it corrects, so the strength of the absorption near the edge is uncertain. Where that absorption is strong, the index is uncertain too, even at long wavelengths. In a magnet one shift for all transitions is crude, and those within an ion's own shell, which colour many such crystals, are missing. Its magnetic order, with its orbitals, has less symmetry than the given structure, and so adds to any difference between polarisations. Domains, or warmth, would average that part out. Local fields would lower the index and the absorption most for light polarised perpendicular to its layers. In our tests on four layered semiconductors, that index less the one within the layers was 0.2 to 0.6 too high, so a large birefringence may be half the real one, and a small one many times too small or of the wrong sign. With Pu, spin–orbit coupling could lower the edge by anything from almost nothing to about 1.2 eV, and no value from this spectrum is corrected for that. If p, d or f levels of Pu form a band edge, spin–orbit coupling mixes them, which can brighten a weak or forbidden transition, though not one that parity forbids, and can shrink the spread between polarisations. r²SCAN+rVV10 misplaces the f levels of Pu, so the transitions from or to them are unreliable.", "A weaker band lies below the main absorption, and the onset at 1 per μm may be either's.", "The remaining notes are on the crystal's structure and ground state.", "The ground state's moments on plutonium are the spins alone, without the orbital moments that spin–orbit coupling brings. The real moments on plutonium, and their order, may be quite different, or they may vanish.", "The magnetic order is undecided, since the lowest states are too close to rank with confidence.", "In its magnetic order, a distortion shifts atoms by up to 0.01 Å, which is averaged out in the structure that is given."]}, "run_times": {"this_property": ["HSE06 single point with band energies, 2 runs (16 atoms, 18 k-points, bands at 7 k-points, spin-polarised): 18 to 20 min each on 32 vCPUs (Intel Xeon).", "PBEsol+U single point, 2 runs (16 atoms, 4 k-points, spin-polarised): 17 s to 2.9 min each on 4 vCPUs (Intel Xeon).", "PBEsol+U search for the lowest filling of the orbitals (16 atoms, 4 k-points, spin-polarised, light settings): 2.2 min on 4 vCPUs (Intel Xeon).", "r²SCAN+rVV10 single point with independent-particle optics, 2 runs (16 atoms, 96 k-points, spin-polarised): 7.8 min (1 k-point for the optics, 62 empty bands) and 62 min (131 empty bands, k·p interpolation between the k-points) on 16 vCPUs (Intel Xeon).", "Together these used 39 vCPU-hours."]}}